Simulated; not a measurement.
{"formula": "Ba2HfVS6", "space_group": "Fm-3m", "property": "plasma frequency and Fermi velocity", "method": {"name": "r²SCAN", "program": "The DFT code and BoltzTraP2 26.3.1", "known_error": "In our tests on 28 metals, its plasma frequencies missed the measured ones by 13% in the median and were mostly too high, most of all in the magnets Fe and FeSn, at 1.7 and 2.6 times the measured."}, "notes": ["BoltzTraP2 interpolated the bands from 560 irreducible k-points. The sums over the Fermi surface are at 300 K, without spin–orbit coupling. The plasma frequency is Drude's, unscreened. All electrons are taken to have one mean free path λ, which isn't calculated. Correlations that make electrons heavier are left out.", "These are the figures of the magnetic order that is given, and can change much with that order.", "The remaining notes are on the crystal's structure and ground state.", "Without a U, r²SCAN can turn an insulating sulfide or selenide with moments into a metal, as r²SCAN did GaV₄S₈ in our tests, though most such metals had no gap in HSE06 either.", "r²SCAN can give a metal moments that are too large, or that the real one lacks, and can choose the wrong order."], "caution": "The crystal's structure or ground state is in some doubt; see the notes after the results.", "structure": {"cell": {"a": 9.733}, "sites": [["Ba", "8c", 0.25, 0.25, 0.25], ["Hf", "4a", 0, 0, 0], ["V", "4b", 0.5, 0.5, 0.5], ["S", "24e", 0.2561, 0, 0]], "relaxed_in": "r²SCAN", "starting_structure": "a calculated one from the Alexandria database"}, "values": {"plasma_frequency_eV": 1.93, "rms_fermi_velocity_1e5_m_per_s": 2.28, "resistivity_times_mean_free_path_1e-16_ohm_m2": 32.7, "spin_polarisation_of_current_percent": 97}, "ground_state": {"method": "r²SCAN", "program": "dft", "energy_above_hull_meV_per_atom": 99, "magnetic_order": "ferromagnetic"}, "notes_on_the_results": {"notes": ["The mean plasma frequency is 1.91 eV for the majority spin and 0.25 eV for the minority spin, which add in squares. In these sums the two spins have 0.60 and 0.03 states per eV and atom, with root-mean-square velocities of 2.32 and 1.38 × 10⁵ m/s. With one relaxation time, the current's spin polarisation is 97%, in favour of the majority spin.", "The remaining notes are on the crystal's structure and ground state.", "The V ions lie on a symmetry axis and, by a rough count from the net moment, may have their d level partly filled. Uniform strains that split it led to no clearly lower state, but no run started from a Jahn–Teller distortion that alternates from ion to ion. So r²SCAN could have missed a gap that needs such a distortion, or an order of the orbitals or charges."]}, "run_times": {"this_property": ["r²SCAN single point with band energies, 9 runs (10 atoms, 8×8×8 k-mesh, spin-polarised): from 6 s (bands at 20 k-points) to 40 s (bands at 320 k-points) on 16 vCPUs, summing to 3.3 min.", "BoltzTraP2, band interpolation and Boltzmann transport, 5 runs (10 atoms): from 4 s (13 bands, 104 irreducible k-points) to 11 s (13 bands, 560 irreducible k-points) on 4 vCPUs (AMD EPYC), summing to 30 s.", "Together these used 55 vCPU-minutes."]}}